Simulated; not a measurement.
{"formula": "HgCd7Te8", "space_group": "F-43m", "property": "a calculation that gave no result", "of": {"calculation": "full electron–phonon transport", "settings": {"carriers": "holes"}}, "method": {"name": "An attempt at the Boltzmann equation with all phonons and electron–phonon matrix elements in PBEsol at the structure given", "program": "ABINIT 10.8.3, and our DFT code for HSE06's bands"}, "notes": ["The remaining notes are on the crystal's structure and ground state.", "Without spin–orbit coupling, a narrow gap in r²SCAN+rVV10 of a compound of Sb, Te, Hg or Tl can be too wide as well as too narrow.", "With spin–orbit coupling a gap in r²SCAN+rVV10 is usually too narrow, so it needn't be nearer the real one than the gap without."], "caution": "The crystal's structure or ground state is in some doubt; see the notes after the results.", "structure": {"cell": {"a": 13.037}, "sites": [["Hg", "4a", 0, 0, 0], ["Cd", "4b", 0.5, 0.5, 0.5], ["Cd", "24g", 0.0003, 0.25, 0.25], ["Te", "16e", 0.375, 0.375, 0.375], ["Te", "16e", 0.8747, 0.8747, 0.8747]], "relaxed_in": "r²SCAN+rVV10", "starting_structure": "an ordered model of a disordered alloy, made by putting other elements into a structure from the Materials Project or the Crystallography Open Database and relaxing it with the learned potential PET-OMat"}, "ground_state": {"method": "r²SCAN+rVV10", "program": "our DFT code", "energy_above_hull_meV_per_atom": 2, "magnetic_order": "none"}, "notes_on_the_results": {"notes": ["It was stopped before it finished.", "The remaining notes are on the crystal's structure and ground state.", "The ground state's band edges weren't searched for again with spin–orbit coupling, so its gap with that may be too wide."]}, "run_times": {"this_calculation": ["ABINIT, PBEsol search for band valleys with its ground state (16 atoms, bands with spin–orbit coupling): 3.6 h on 32 vCPUs (AMD EPYC).", "ABINIT, PBEsol DFPT electron–phonon coupling with its ground state and iterative Boltzmann mobilities, unfinished (16 atoms, 2×2×2 q-mesh, bands with spin–orbit coupling): 20 h on 60 vCPUs (Intel Xeon)."]}}